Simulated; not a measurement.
{"formula": "SrAlB3O6F2", "space_group": "P2_1/c", "property": "relaxed structure and formation energy", "method": {"name": "r²SCAN", "program": "dft", "known_error": "On oxides and halides in our tests, it missed measured formation enthalpies by 0.07 eV per atom and volumes by 1% on average. Its competing phases and elements may have used any of our builds. Put on one zero, their energies agreed within 0.13 meV per atom in nine of ten, but about one magnetic run in fifty ended in another state."}, "notes": ["A learned potential took the relaxation's first steps, and DFT finished it. No distortion of lower symmetry was looked for, except any that an order of spins or orbitals brings, so the crystal may be unstable against one.", "The hull is built from a list of measured and predicted phases of these elements, in the same method. Most of those were relaxed by a learned potential and then loosely by DFT, which in a few left the potential's cell as it was.", "A label such as B1 counts that element's sites, in the structure's order.", "Our list of phases has no other structure of this formula, so none was compared.", "The gap in r²SCAN is typically 20 to 30% too narrow, by our tests."], "values": {"formation_energy_eV_per_atom": -3.127, "energy_above_hull_meV_per_atom": 1, "cohesive_energy_eV_per_atom": 6.42, "band_gap_eV": 6.61, "gap_is_direct": true, "least_direct_gap_eV": 6.61, "density_g_per_cm3": 3.15, "volume_Å3_per_atom": 11.38, "magnetic_order": "none", "dimensions_of_bonding": 3, "is_polar": false, "nearest_neighbours_Å": {"B–O": 1.33, "Al–F": 1.82, "Sr–F": 2.44}, "neighbours": {"Sr": "4 F at 2.44 to 2.72 Å and 5 O at 2.54 to 3.08 Å [1 more O at 3.29 Å]", "Al": "2 F at 1.82 Å and 4 O at 1.84 to 1.90 Å [AlF₂O₄ octahedron, angles 78 to 98°]", "B1, B2 and B3": "3 O at 1.33 to 1.41 Å", "O1": "1 B at 1.33 Å, 1 Al at 1.84 Å (B–O–Al 129°) and 1 Sr at 2.54 Å", "O2": "1 B at 1.33 Å and 2 Al at 1.89 and 1.90 Å", "O3": "1 B at 1.33 Å, 1 Al at 1.87 Å (B–O–Al 125°) and 2 Sr at 2.64 and 3.08 Å", "O4": "2 B at 1.38 Å (132° apart)", "O5 and O6": "2 B at 1.38 to 1.41 Å (121 to 124° apart) and 1 Sr at 2.74 to 2.80 Å", "F1 and F2": "1 Al at 1.82 Å and 2 Sr at 2.44 to 2.72 Å"}, "shortest_distances_of_other_pairs_Å": {"Al–Al": 2.95, "Sr–B": 3.26, "Sr–Al": 3.36}, "lowest_mixture_of_other_formulas": [{"formula": "SrB4O7", "space_group": "Pmn2_1", "share_of_atoms": 0.554, "formation_energy_eV_per_atom": -2.823, "structure_is_from": "the Materials Project"}, {"formula": "Al6(BO3)5F3", "space_group": "P6_3/m", "share_of_atoms": 0.268, "formation_energy_eV_per_atom": -3.122, "structure_is_from": "the Materials Project"}, {"formula": "SrAlF5", "space_group": "P2_1/c", "share_of_atoms": 0.151, "formation_energy_eV_per_atom": -4.056, "structure_is_from": "the Materials Project"}, {"formula": "SrF2", "space_group": "Fm-3m", "share_of_atoms": 0.028, "formation_energy_eV_per_atom": -4.24, "structure_is_from": "the Materials Project"}], "energy_above_that_mixture_meV_per_atom": 1}, "structure": {"cell": {"a": 6.954, "b": 12.497, "c": 7.271, "beta": 110.5}, "sites": [["Sr", "4e", 0.1624, 0.1414, 0.1255], ["Al", "4e", 0.0515, 0.0967, 0.6237], ["B", "4e", 0.2877, 0.7431, 0.0155], ["B", "4e", 0.3605, 0.5675, 0.168], ["B", "4e", 0.4778, 0.0997, 0.8543], ["O", "4e", 0.1046, 0.7171, 0.8855], ["O", "4e", 0.1671, 0.5342, 0.0839], ["O", "4e", 0.2913, 0.1397, 0.8239], ["O", "4e", 0.3423, 0.6505, 0.5372], ["O", "4e", 0.4253, 0.6686, 0.1384], ["O", "4e", 0.4867, 0.0023, 0.2109], ["F", "4e", 0.0306, 0.5358, 0.6887], ["F", "4e", 0.1561, 0.1637, 0.4567]], "relaxed_in": "r²SCAN", "before_relaxation": {"source": "a calculated one from the Open Quantum Materials Database", "space_group": "P2_1/c", "cell": {"a": 6.832, "b": 12.448, "c": 7.153, "beta": 109.7}, "sites": [["Sr", "4e", 0.1606, 0.1424, 0.1242], ["Al", "4e", 0.0526, 0.0963, 0.6267], ["B", "4e", 0.287, 0.745, 0.0081], ["B", "4e", 0.3646, 0.5699, 0.1651], ["B", "4e", 0.4846, 0.0968, 0.8563], ["O", "4e", 0.105, 0.7167, 0.874], ["O", "4e", 0.1685, 0.5357, 0.0836], ["O", "4e", 0.2955, 0.1373, 0.8286], ["O", "4e", 0.3339, 0.6468, 0.5303], ["O", "4e", 0.429, 0.672, 0.1345], ["O", "4e", 0.4789, 0.0045, 0.215], ["F", "4e", 0.0344, 0.5339, 0.6855], ["F", "4e", 0.1618, 0.1656, 0.4596]]}}, "notes_on_the_results": {"notes": ["Through its 5 O and 4 F, Sr shares a face with 1 Al, edges with 3 Sr, 1 Al and 1 B, and corners with 2 Al and 5 B. Through its 4 O and 2 F, Al shares a face with 1 Sr, edges with 1 Sr and 1 Al, and corners with 2 Sr and 4 B. Through its 3 O, B1 shares corners with 2 Sr, 1 Al and 2 B (B–O–B 121 to 132°). Through its 3 O, B2 shares an edge with 1 Sr, and corners with 2 Al and 2 B (B–O–B 121 to 124°). Through its 3 O, B3 shares corners with 3 Sr, 1 Al and 2 B (B–O–B 124 to 132°).", "The formation energy is relative to fcc Sr (ferromagnetic in r²SCAN, unlike the real metal; the moments lower that metal by about 8 meV per Sr atom), fcc Al, α-rhombohedral B, O₂ molecules and F₂ molecules.", "No moments survive from a start with parallel spins.", "The band gap is direct, at Γ. The valence bands are as high at a point near k = (0, 0, 0.2), to within 0.01 eV. Here k is in the reciprocal axes of the conventional cell."]}, "run_times": {"relaxation_and_ground_state": ["The learned potential PET-MAD, first guess at the structure, which DFT may not use (52 atoms): 18 s on 4 vCPUs (AMD EPYC).", "r²SCAN single point, 2 runs (52 atoms): 17 s (18 k-points, spin-polarised) and 26 s (90 k-points) on 16 vCPUs (AMD EPYC).", "r²SCAN relaxation (52 atoms, 18 k-points, 5 steps): 17 s on 16 vCPUs (AMD EPYC).", "r²SCAN single point with band energies, 2 runs (52 atoms, 18 k-points): 17 s (bands at 16 k-points) and 20 s (bands at 69 k-points) on 16 vCPUs (AMD EPYC).", "Together these used 27 vCPU-minutes."]}}